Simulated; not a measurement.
{"formula": "MgCd3Te4", "space_group": "P-43m", "property": "a calculation that gave no result", "of": {"calculation": "a search for hops in a learned potential", "settings": {"ion": "Te", "by": "interstitial"}}, "method": {"name": "a search for hops in a learned potential, for the crystal as relaxed in r²SCAN+rVV10", "program": "UPET 0.3.1, and the DFT code"}, "notes": ["The remaining notes are on the crystal's structure and ground state.", "The gap in r²SCAN+rVV10 is typically 20 to 30% too narrow, by our tests.", "With spin–orbit coupling a gap in r²SCAN+rVV10 is usually too narrow, so it needn't be nearer the real one than the gap without."], "structure": {"cell": {"a": 6.496}, "sites": [["Mg", "1a", 0, 0, 0], ["Cd", "3c", 0, 0.5, 0.5], ["Te", "4e", 0.2472, 0.2472, 0.2472]], "relaxed_in": "r²SCAN+rVV10", "starting_structure": "an ordered model of a disordered alloy, made by putting other elements into a structure from the Materials Project or the Crystallography Open Database and relaxing it with the learned potential PET-OMat"}, "ground_state": {"method": "r²SCAN+rVV10", "program": "dft", "energy_above_hull_meV_per_atom": 2, "magnetic_order": "none"}, "notes_on_the_results": {"notes": ["No barrier is given for interstitial Te, since the learned potential PET-MAD lets the extra Te bond to another, as a neutral atom would and an ion wouldn't, so it may have missed the ion's own hops. So DFT had no sound path to calculate. The search ran in the learned potential PET-MAD, in a supercell of 64 atoms that repeats every 13.0 Å, with the crystal's lattice held. The interstitial and its saddles were then relaxed again in a cell of 256 atoms (22.5 Å), whose energies are given. The potential has no notion of charge. The interstitial can rest in several forms. Form A is a pair of Te atoms 2.79 Å apart that share one Te site. Form B, which is 0.12 eV higher, is a pair of Te atoms 2.79 Å apart that share one Te site. Energies are counted from the interstitial's lowest form. The interstitial's lowest hops are one from form A to form A, in which 3 atoms move together, by 1.74, 1.42 and 1.42 Å, with its saddle at 0.20 eV; one from form B to form B, in which 3 atoms move together, by 1.99, 1.52 and 1.52 Å, at 0.30 eV; one from form A to form A, in which 2 atoms move together, by 2.03 and 0.82 Å, at 0.31 eV; one from form B to form B, of 2.04 Å along ⟨110⟩, at 0.36 eV; one from form A to form B, in which 2 atoms move together, by 1.94 and 0.92 Å, at 0.37 eV. Of 20 candidate hops, 12 were followed to a saddle, and 5 of those proved to be several hops in a row. As the potential relaxes them, without DFT, the hops that it followed to a saddle cross the crystal along ⟨110⟩ at 0.20 eV. That figure doesn't count as a value. Every barrier, place, length and energy here, but the perfect crystal's, comes from structures that the learned potential relaxed and DFT didn't. In the supercell the potential has 0.22 eV for the saddle that limits its own easiest path, and on the same structures, with no atom moved, a second potential, PET-OMat, has 0.12 eV."]}, "run_times": {"this_calculation": ["The learned potential PET-MAD, relaxations and nudged elastic bands for an interstitial's hops (65 atoms, at least 12 paths, minima and saddles relaxed again with 257 atoms): 12 min on 16 vCPUs (AMD EPYC)."]}}